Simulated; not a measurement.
{"formula": "La2CuSn", "space_group": "P2_1/m", "property": "relaxed structure and formation energy", "method": {"name": "r²SCAN", "program": "dft", "known_error": "On alloys and other crystals with few anions or none in our tests, it missed measured formation enthalpies by 0.05 eV per atom and volumes by 1.5% on average. Its competing phases and elements may have used any of our builds. Put on one zero, their energies agreed within 0.13 meV per atom in nine of ten, but about one magnetic run in fifty ended in another state."}, "notes": ["The values with spin–orbit coupling rest on a further run, with no atom moved and the spins started along c. All the others leave it out.", "The hull is built from a list of measured and predicted phases of these elements, in the same method. Most of those were relaxed by a learned potential and then loosely by DFT, which in a few left the potential's cell as it was.", "In our tests the cohesive energies of 22 transition metals missed by 0.4 eV per atom on average, and a compound carries its elements' errors in proportion.", "The states at the Fermi level are averaged over about 0.1 eV.", "A label such as La1 counts that element's sites, in the structure's order.", "The formation energy is relative to double hcp La, fcc Cu and grey Sn.", "r²SCAN puts grey tin, the reference for Sn, about 0.1 eV per atom too far below white tin, the metal (against the real difference in Mehl et al., arXiv:2010.07168). So a metal's formation energy can be about 0.1 eV too high for each Sn atom, as our fit to measured intermetallics also finds, with a wide scatter. That changes its energy above the hull only where elemental Sn is a competing phase.", "r²SCAN can give a metal moments that are too large, or that the real one lacks, and can choose the wrong order."], "caution": "Some of these results are doubtful; see the notes after them.", "values": {"formation_energy_eV_per_atom": -0.535, "energy_above_hull_meV_per_atom": 86, "cohesive_energy_eV_per_atom": 4.29, "band_gap_eV": 0.0, "states_at_fermi_level_per_eV_per_atom": 0.58, "unenhanced_sommerfeld_coefficient_mJ_per_K2_per_mol_of_atoms": 1.37, "density_g_per_cm3": 6.54, "volume_Å3_per_atom": 29.18, "magnetic_order": "ferromagnetic", "kind_of_order_is_decided_in_this_method": false, "net_moment_μB_per_formula_unit": 0.95, "formation_energy_with_spin_orbit_eV_per_atom": -0.539, "band_gap_with_spin_orbit_eV": 0.0, "states_at_fermi_level_with_spin_orbit_per_eV_per_atom": 0.59, "dimensions_of_bonding": 3, "is_polar": false, "nearest_neighbours_Å": {"Cu–Sn": 2.78, "La–Cu": 3.14}, "neighbours": {"La1": "3 Cu (2 at 3.14 and 1 at 3.41 Å), 4 Sn (2 at 3.32, 1 at 3.35 and 1 at 3.39 Å) and 3 La (1 at 3.91 and 2 at 3.99 Å)", "La2": "4 Cu (2 at 3.15, 1 at 3.40 and 1 at 3.65 Å), 3 Sn (2 at 3.34 and 1 at 3.35 Å) and 5 La (2 at 3.88, 1 at 3.91 and 2 at 3.99 Å)", "Cu": "2 Sn at 2.78 Å (106° apart) and 7 La at 3.14 to 3.65 Å", "Sn": "2 Cu at 2.78 Å (106° apart) and 7 La at 3.32 to 3.39 Å"}, "lowest_mixture_of_other_formulas": [{"formula": "LaCu2", "space_group": "P6/mmm", "share_of_atoms": 0.375, "formation_energy_eV_per_atom": -0.195, "structure_is_from": "the Materials Project"}, {"formula": "La5Sn3", "space_group": "P6_3/mcm", "share_of_atoms": 0.333, "formation_energy_eV_per_atom": -0.832, "structure_is_from": "the Materials Project"}, {"formula": "La4Sn3", "space_group": "I-43d", "share_of_atoms": 0.292, "formation_energy_eV_per_atom": -0.931, "structure_is_by_analogy": true}], "energy_above_that_mixture_meV_per_atom": 86}, "structure": {"cell": {"a": 6.502, "b": 4.452, "c": 8.574, "beta": 109.82}, "sites": [["La", "2e", 0.2077, 0.25, 0.4028], ["La", "2e", 0.2128, 0.25, 0.9483], ["Cu", "2e", 0.6165, 0.25, 0.7788], ["Sn", "2e", 0.6554, 0.25, 0.2926]], "relaxed_in": "r²SCAN", "before_relaxation": {"source": "a calculated one from the Alexandria database", "space_group": "P2_1/m", "cell": {"a": 6.468, "b": 4.469, "c": 8.579, "beta": 110.34}, "sites": [["La", "2e", 0.2189, 0.25, 0.401], ["La", "2e", 0.2201, 0.25, 0.9527], ["Cu", "2e", 0.6029, 0.25, 0.7778], ["Sn", "2e", 0.6739, 0.25, 0.2964]]}}, "notes_on_the_results": {"notes": ["DFT reaches this structure both by itself and after a learned potential has taken the relaxation's first steps. No distortion of lower symmetry was looked for, except any that an order of spins or orbitals brings, so the crystal may be unstable against one.", "Another structure of this formula, one built by analogy with a form of Pm₂CuSn, in space group Fm-3m, lies 65 meV per atom above the crystal.", "The magnetic order is undecided, since the lowest states are too close to rank with confidence."]}, "run_times": {"relaxation_and_ground_state": ["The learned potential PET-MAD, first guess at the structure, which DFT may not use (8 atoms): 14 s on 4 vCPUs (AMD EPYC).", "r²SCAN single point, 3 runs (8 atoms): from 13 s (200 k-points, light settings) to 28 s (36 k-points, spin-polarised) on 4 vCPUs, summing to 60 s.", "r²SCAN single point, 17 runs (spin-polarised): from 9 s (8 atoms, 240 k-points, light settings) to 1.7 min (16 atoms, 100 k-points, light settings) on 16 vCPUs, summing to 9.8 min.", "r²SCAN relaxation, 3 runs (spin-polarised): from 19 s (8 atoms, 72 k-points, 5 steps) to 3.1 min (16 atoms, 192 k-points, 6 steps) on 16 vCPUs, summing to 3.9 min.", "r²SCAN single point with band energies (8 atoms, 384 k-points, bands at 272 k-points, spin-polarised): 35 s on 16 vCPUs (AMD EPYC).", "r²SCAN single point with density of states (8 atoms, 96 k-points, 768-point k-mesh for the density of states, spin-polarised): 43 s on 16 vCPUs (Intel Xeon).", "r²SCAN+SOC single point with density of states (8 atoms, 96 k-points, 768-point k-mesh for the density of states): 2.5 min on 16 vCPUs (Intel Xeon).", "Together these used 4.8 vCPU-hours."]}}